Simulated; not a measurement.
{"formula": "Sc2NbNi9", "space_group": "P4/mmm", "property": "relaxed structure and formation energy", "method": {"name": "r²SCAN", "program": "dft", "known_error": "On magnetic metals in our tests, it missed measured formation enthalpies by 0.08 eV per atom and volumes by 2% on average. Its competing phases and elements may have used any of our builds. Put on one zero, their energies agreed within 0.13 meV per atom in nine of ten, but about one magnetic run in fifty ended in another state."}, "notes": ["A learned potential took the relaxation's first steps, and DFT finished it. No distortion of lower symmetry was looked for, except any that an order of spins or orbitals brings, so the crystal may be unstable against one.", "The hull is built from a list of measured and predicted phases of these elements, in the same method. Most of those were relaxed by a learned potential and then loosely by DFT, which in a few left the potential's cell as it was.", "In our tests the cohesive energies of 22 transition metals missed by 0.4 eV per atom on average, and a compound carries its elements' errors in proportion.", "The states at the Fermi level are averaged over about 0.1 eV.", "A label such as Ni1 counts that element's sites, in the structure's order.", "Our list of phases has no other structure of this formula, so none was compared."], "caution": "Some of these results are doubtful; see the notes after them.", "structure": {"cell": {"a": 3.653, "c": 11.003}, "sites": [["Sc", "2g", 0, 0, 0.3352], ["Nb", "1a", 0, 0, 0], ["Ni", "1c", 0.5, 0.5, 0], ["Ni", "2e", 0, 0.5, 0.5], ["Ni", "2h", 0.5, 0.5, 0.3296], ["Ni", "4i", 0, 0.5, 0.1606]], "relaxed_in": "r²SCAN", "before_relaxation": {"source": "a calculated one from the Alexandria database", "space_group": "P4/mmm", "cell": {"a": 3.697, "c": 11.106}, "sites": [["Sc", "2g", 0, 0, 0.3359], ["Nb", "1a", 0, 0, 0], ["Ni", "1c", 0.5, 0.5, 0], ["Ni", "2e", 0, 0.5, 0.5], ["Ni", "2h", 0.5, 0.5, 0.3298], ["Ni", "4i", 0, 0.5, 0.161]]}}, "values": {"formation_energy_eV_per_atom": -0.356, "energy_above_hull_meV_per_atom": 5, "cohesive_energy_eV_per_atom": 5.05, "band_gap_eV": 0.0, "states_at_fermi_level_per_eV_per_atom": 0.34, "unenhanced_sommerfeld_coefficient_mJ_per_K2_per_mol_of_atoms": 0.81, "density_g_per_cm3": 8.04, "volume_Å3_per_atom": 12.24, "magnetic_order": "ferromagnetic", "kind_of_order_is_decided_in_this_method": false, "net_moment_μB_per_formula_unit": 0.23, "dimensions_of_bonding": 3, "is_polar": false, "nearest_neighbours_Å": {"Nb–Ni": 2.54, "Ni–Ni": 2.54, "Sc–Ni": 2.57}, "neighbours": {"Sc": "12 Ni (4 at 2.57, 4 at 2.58 and 4 at 2.65 Å) [cuboctahedron]", "Nb": "12 Ni (8 at 2.54 and 4 at 2.58 Å) [cuboctahedron]", "Ni1": "8 Ni at 2.54 Å and 4 Nb at 2.58 Å [cuboctahedron]", "Ni2": "4 Sc at 2.57 Å and 8 Ni (4 at 2.58 and 4 at 2.62 Å) [cuboctahedron]", "Ni3": "4 Sc at 2.58 Å and 8 Ni (4 at 2.61 and 4 at 2.62 Å) [cuboctahedron]", "Ni4": "2 Nb at 2.54 Å, 8 Ni (2 at 2.54, 4 at 2.58 and 2 at 2.61 Å) and 2 Sc at 2.65 Å [cuboctahedron]"}, "shortest_distances_of_other_pairs_Å": {"Sc–Sc": 3.63, "Nb–Nb": 3.65, "Sc–Nb": 3.69}, "lowest_mixture_of_other_formulas": [{"formula": "ScNi3", "space_group": "R-3m", "share_of_atoms": 0.667, "formation_energy_eV_per_atom": -0.401, "structure_is_by_analogy": true}, {"formula": "NbNi3", "space_group": "Pmmn", "share_of_atoms": 0.333, "formation_energy_eV_per_atom": -0.281, "structure_is_from": "the Materials Project"}], "energy_above_that_mixture_meV_per_atom": 5}, "notes_on_the_results": {"notes": ["The formation energy is relative to hcp Sc (ferromagnetic in r²SCAN, unlike the real metal; the moments lower that metal by about 40 meV per Sc atom), bcc Nb and ferromagnetic fcc Ni.", "The relaxed crystal is itself among the listed phases, one from Alexandria.", "The magnetic order is undecided, since no order with opposed spins was tried. DFT often gives a metal weak moments that the real one lacks, so this one's may not be real."]}, "run_times": {"relaxation_and_ground_state": ["The learned potential PET-OMat, first guess at the structure, which DFT may not use (12 atoms): 9 s on 4 vCPUs (AMD EPYC).", "r²SCAN single point, 5 runs (12 atoms): from 10 s (256 k-points, light settings) to 26 s (256 k-points, spin-polarised, light settings) on 4 vCPUs (AMD EPYC), summing to 93 s.", "r²SCAN single point (12 atoms, 588 k-points, spin-polarised): 16 s on 16 vCPUs (AMD EPYC).", "r²SCAN relaxation (12 atoms, 256 k-points, spin-polarised, 5 steps): 16 s on 16 vCPUs (AMD EPYC).", "r²SCAN single point with band energies (12 atoms, 588 k-points, bands at 149 k-points, spin-polarised): 26 s on 16 vCPUs (AMD EPYC).", "Together these used 22 vCPU-minutes."]}}